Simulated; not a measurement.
{"formula": "ScRhGe", "space_group": "Pnma", "property": "surface energy and work function", "of": {"face": "(1 0 0)", "termination": "Sc, with Rh at 0.95 Å beneath it as cut"}, "method": {"name": "r²SCAN on a slab", "program": "dft", "known_error": "In our r²SCAN tests, work functions were 0.2 eV too low on average and up to 0.7 (37 faces of 16 crystals), and five elements' mean surface energies within 21% of measurement; compounds' are untested."}, "notes": ["The surface stress is rough: in our test on one face of a metal, it went from 0.8 to 1.9 N/m with the mesh and the thickness.", "The cut parts a slightly buckled plane of atoms, and a face that ends in the whole plane can have very different values.", "The cut breaks 19.7 Sc–Rh (2.94 to 3.01 Å), 13.1 Sc–Ge (2.87 Å), 13.1 Sc–Sc (3.37 to 3.55 Å), 6.6 Rh–Ge (2.50 Å) and 6.6 Rh–Rh (3.04 Å) bonds per nm², for the two new faces together.", "The slab is bare and stoichiometric. A learned potential (PET-OMat) chose its cut and starting positions, from which r²SCAN relaxed it. A reconstruction may have been missed, and no other thickness was tried."], "values": {"surface_energy_J_per_m2": 1.86, "work_function_eV": 2.88, "tensile_surface_stress_averaged_over_directions_N_per_m": 0.1, "outer_atoms_move_out_from_slab_middle_A": {"Sc": -0.28}}, "structure": {"cell": {"a": 6.548, "b": 4.128, "c": 7.387}, "sites": [["Sc", "4c", 0.0113, 0.25, 0.1956], ["Rh", "4c", 0.1557, 0.25, 0.5625], ["Ge", "4c", 0.2783, 0.25, 0.8867]], "relaxed_in": "r²SCAN", "starting_structure": "a calculated one from the Materials Project", "slab": {"atoms": 24, "thickness_A": 13.1, "surface_cell": {"a": 4.13, "b": 7.39, "gamma": 90.0}}}, "ground_state": {"method": "r²SCAN", "program": "dft", "energy_above_hull_meV_per_atom": 0, "magnetic_order": "none"}, "run_times": {"this_property": ["The learned potential PET-OMat, first guess at the structure, which DFT may not use (12 atoms): 9 s on 4 vCPUs (AMD EPYC).", "The learned potential PET-OMat, screening and relaxations of candidate slabs, 3 runs (at most 112 atoms): from 32 s (1 face) to 3.1 min (13 faces) on 16 vCPUs, summing to 4.5 min.", "r²SCAN relaxation in a fixed cell, 3 runs (cell with vacuum): from 32 s (24 atoms, 45 k-points, 6 steps) to 51 s (36 atoms, 36 k-points, 5 steps) on 16 vCPUs (AMD EPYC), summing to 2.1 min.", "r²SCAN single point, 6 runs: from 20 s (12 atoms, 1,134 k-points) to 56 s (36 atoms, 84 k-points, cell with vacuum) on 16 vCPUs (AMD EPYC), summing to 3.3 min.", "Together these used 2.6 vCPU-hours.", "These runs were for 3 cuts of its faces together."]}}